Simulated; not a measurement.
{"formula": "C15H16INORu", "space_group": "P-1", "property": "Mössbauer parameters", "of": {"nucleus": "99Ru"}, "method": {"name": "r²SCAN+rVV10", "program": "dft", "known_error": "In our tests its isomer shifts missed 11 measured ones by 0.06 mm/s on average, of a range of 1.9."}, "notes": ["The parameters are for atoms at rest. Velocities are for the γ ray of 89.4 keV. The coupling is eQVzz, for the excited level's tabulated quadrupole moment Q of +231 mb (Stone, IAEA, INDC(NDS)-0833, 2021).", "The isomer shift is against Ru metal, from the density at the nucleus by a straight line that is fitted to the measured shifts of 11 sites. Four of those are complex ions, which we calculated in salts of our own choice. We haven't compared this nucleus's calculated couplings with measured ones.", "Spin–orbit coupling is left out, which can move the gradients at and beside I. In our tests it moved some heavy elements' by next to nothing, and Bi's in Bi₂Se₃ by over half.", "The remaining notes are on the crystal's structure and ground state.", "In a crystal of molecules, the gap in r²SCAN+rVV10 was typically 35 to 45% narrower than by G₀W₀ in our tests."], "structure": {"cell": {"a": 8.322, "b": 9.063, "c": 10.439, "alpha": 82.63, "beta": 86.34, "gamma": 63.82}, "sites": [["N", "2i", 0.121, 0.0517, 0.2001], ["H", "2i", -0.0062, 0.7251, 0.0885], ["H", "2i", 0.0619, 0.1854, 0.5429], ["H", "2i", 0.0959, 0.455, 0.801], ["H", "2i", 0.1229, 0.9243, 0.549], ["H", "2i", 0.177, 0.6571, 0.8666], ["H", "2i", 0.2048, 0.5338, 0.2931], ["H", "2i", 0.2405, 0.0035, 0.8573], ["H", "2i", 0.2658, 0.7604, 0.4609], ["H", "2i", 0.3022, 0.3085, 0.5044], ["H", "2i", 0.3172, 0.6714, 0.1008], ["H", "2i", 0.3256, 0.7449, 0.8208], ["H", "2i", 0.3553, 0.8317, 0.5754], ["H", "2i", 0.3846, 0.8865, 0.1708], ["H", "2i", 0.3911, 0.4312, 0.7477], ["H", "2i", 0.4196, 0.4634, 0.5786], ["H", "2i", 0.5108, 0.5447, 0.6842], ["Ru", "2i", 0.202, 0.2146, 0.2776], ["C", "2i", 0.0243, 0.5317, 0.716], ["C", "2i", 0.0307, 0.8148, 0.1211], ["C", "2i", 0.0535, 0.9155, 0.8112], ["C", "2i", 0.0615, 0.2743, 0.4634], ["C", "2i", 0.0701, 0.6464, 0.6362], ["C", "2i", 0.1, 0.0341, 0.8483], ["C", "2i", 0.1376, 0.4599, 0.3327], ["C", "2i", 0.1881, 0.3428, 0.4441], ["C", "2i", 0.1993, 0.7465, 0.7953], ["C", "2i", 0.2087, 0.7849, 0.1279], ["C", "2i", 0.2245, 0.6825, 0.6612], ["C", "2i", 0.243, 0.8068, 0.5554], ["C", "2i", 0.2474, 0.9051, 0.1675], ["C", "2i", 0.397, 0.5198, 0.6683], ["C", "2i", 0.4228, 0.0456, 0.322], ["O", "2i", 0.4377, 0.0565, 0.6443], ["I", "2i", 0.3241, 0.2867, 0.0395]], "relaxed_in": "r²SCAN+rVV10", "starting_structure": "a measured one from the Crystallography Open Database"}, "values": {"sites": {"Ru": {"isomer_shift_mm_per_s": -0.43, "quadrupole_coupling_mm_per_s": 0.96, "Vzz_1e21_V_per_m2": 12.4, "asymmetry": 0.55, "Vzz_axis": "at 75° to its shortest bond (to C)"}}}, "ground_state": {"method": "r²SCAN+rVV10", "program": "dft", "energy_above_hull_meV_per_atom": 162, "magnetic_order": "none"}, "notes_on_the_results": {"notes": ["By Löwdin's projections, Ru's d orbitals hold 7.04 electrons, and dxy + dx²−y² − (dxz + dyz)/2 − dz² is +0.27, with z along the axis of Vzz. These counts move charge from anions to cations, so they compare only between sites with like neighbours, and to about 0.03 electron. A positive imbalance makes Vzz more positive, but uneven p orbitals, which aren't counted, often outweigh it.", "The remaining notes are on the crystal's structure and ground state.", "Its volume ends 7% smaller than in the measured structure from which it began. The calculation leaves out thermal and zero-point expansion."]}, "run_times": {"this_property": ["r²SCAN+rVV10 single point with electric field gradients (70 atoms, 60 k-points): 43 s on 16 vCPUs (Intel Xeon).", "r²SCAN+rVV10 single point (70 atoms, 60 k-points): 61 s on 16 vCPUs (Intel Xeon).", "Together these used 28 vCPU-minutes."]}}